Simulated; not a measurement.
{"formula": "Na2Ag2PaTe4", "space_group": "C2/m", "property": "electric field gradients and quadrupole couplings", "method": {"name": "r²SCAN+rVV10", "program": "dft", "known_error": "In our tests on 74 crystals, none a known magnet or with a U, 83 quadrupole couplings lay typically 10% from the measured ones, but small ones can be far off, and in four salts with nearly degenerate d orbitals Fe's Mössbauer splittings were mostly 1.6 to 3 times too large."}, "notes": ["The gradients are for atoms at rest. Vzz is the tensor's principal value of largest size. A coupling is the size of eQVzz/h, for the isotope's tabulated quadrupole moment Q (Stone, IAEA, INDC(NDS)-0833, 2021). A site's number counts its element's sites in the structure's order.", "Spin–orbit coupling is left out, which can move the gradients at and beside Pa and Te. In our tests it moved some heavy elements' by next to nothing, and Bi's in Bi₂Se₃ by over half.", "The gradients are those of the magnetic state, whose order, uneven filling of the orbitals or slight distortion can give a site a gradient or an asymmetry that the structure's symmetry forbids. Where it makes a site's atoms differ, the largest is given. An NQR line leaves out the hyperfine field of that order, which would split it.", "The remaining notes are on the crystal's structure and ground state.", "Few compounds of Pa have been made, so a missing competing phase is likelier than usual.", "A partly filled 5f shell has several states in r²SCAN, and a calculation can end in one that is up to 0.1 eV per atom above the lowest, with another gap and another ranking of the magnetic orders.", "With moments on an open 5f shell, the gap in r²SCAN+rVV10 was typically one to two thirds of HSE06's in our tests, both without spin–orbit coupling, which may narrow them.", "With spin–orbit coupling a gap in r²SCAN+rVV10 is usually too narrow, so it needn't be nearer the real one than the gap without.", "r²SCAN+rVV10 can choose the wrong magnetic order, or give one to a crystal that really has none."], "caution": "Some of these results are doubtful; see the notes after them.", "values": {"sites": {"Na": {"Vzz_1e21_V_per_m2": 0.5, "asymmetry": 0.2, "Vzz_axis": "towards a neighbouring Te", "isotope": "23Na", "quadrupole_coupling_size_MHz": 1.25, "highest_NQR_line_MHz": 0.632}, "Ag": {"Vzz_1e21_V_per_m2": 1.77, "asymmetry": 0.6}, "Pa": {"Vzz_1e21_V_per_m2": null}, "Te1": {"Vzz_1e21_V_per_m2": 17.7, "asymmetry": 0.93}, "Te2": {"Vzz_1e21_V_per_m2": 11.1, "asymmetry": 0.47}}}, "structure": {"cell": {"a": 15.883, "b": 4.419, "c": 8.164, "beta": 115.02}, "sites": [["Na", "4i", 0.1337, 0, 0.5703], ["Ag", "4i", 0.3118, 0, 0.002], ["Pa", "2a", 0, 0, 0], ["Te", "4i", 0.2126, 0, 0.2338], ["Te", "4i", 0.5034, 0, 0.7368]], "relaxed_in": "r²SCAN+rVV10", "starting_structure": "a calculated one from the Alexandria database"}, "ground_state": {"method": "r²SCAN+rVV10", "program": "dft", "energy_above_hull_meV_per_atom": 7, "magnetic_order": "antiferromagnetic"}, "notes_on_the_results": {"notes": ["In 10²¹ V/m², Vzz comes out as +12.8 (asymmetry 0.84) at Pa. That isn't given as a value, since the f shell may be partly filled, and this calculation can't be relied on for which of its orbitals are filled.", "Where the asymmetry is near 1, Vzz's sign and axis say little.", "The remaining notes are on the crystal's structure and ground state.", "The ground state's moments on protactinium are the spins alone, without the orbital moments that spin–orbit coupling brings. The real moments on protactinium, and their order, may be quite different, or they may vanish.", "The ground state's band edges weren't searched for again with spin–orbit coupling, so its gap with that may be too wide."]}, "run_times": {"this_property": ["r²SCAN+rVV10 single point with electric field gradients (18 atoms, 96 k-points, spin-polarised): 11 min on 32 vCPUs (Intel Xeon)."]}}